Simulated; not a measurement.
{"reaction": "Hf(NEtMe)4 + H2S → Hf(NEtMe)3(SH) + HNEtMe", "what": "Exchange of NEtMe in tetrakis(ethylmethylamido)hafnium (TEMAH) with H2S, in the gas", "ligands": {"NEtMe": "ethylmethylamido", "SH": "sulfanyl"}, "about": "Each species is calculated as one uncharged molecule in vacuum, in its lowest form found, whatever its form in a real solid, liquid or vapour. Molecules are chosen to fill series, and some have never been made.", "series": ["Exchange of NEtMe in M(NEtMe)4 with H2S, in the gas", "Exchange of X in HfX4 with H2S, in the gas", "Exchange of NEtMe in Hf(NEtMe)4 with a co-reactant, in the gas"], "method": {"program": "The DFT code, in Gaussian basis sets, with all electrons and scalar relativity (X2C).", "structures": "Shapes, conformers and spins were searched with the learned potential OrbMol-v2. The lowest few of each spin were then relaxed in PBE0-D3(BJ), which also gave the harmonic vibrations. That used x2c-TZVPPall on C and H, and the energies' basis on other atoms.", "energies": "Single points on those structures, each with a search for lower electronic states, in x2c-TZVPPall (quadruple zeta from K on) with added diffuse functions, and with no counterpoise correction. Open shells are unrestricted, and so is a singlet where that lowers it. Each species has the spin that is lowest in ωB97M-V, which is the main method. ωB97M(2) is a double hybrid.", "thermal_terms": "An ideal gas at 1 bar, of rigid rotors with PBE0-D3(BJ)'s unscaled harmonic vibrations. The entropy of modes under about 100 cm⁻¹ is damped by Grimme's formula. Only one conformer counts, so entropies and free energies of floppy molecules are rough. All the methods share these terms, and the spin–orbit shift.", "charges_and_bond_orders": "Intrinsic charges and spin populations come from the DFT code's own form of intrinsic atomic orbitals, and bond orders are Wiberg–Mayer indices in similar orbitals.", "spin_orbit_coupling": "Its shift is that of self-consistent two-component PBE0, in a triple-zeta basis with spin–orbit core potentials on heavy atoms. A light degenerate radical has its first-order lowering instead, and a free F, Cl or Br atom has its hydride's shift plus that lowering (an atom's from the DFT code's built-in PBE atom)."}, "check_against_measurements": "This reaction counts as unchecked, as the check had too few cases like it. On 30 measured exchange enthalpies (nearly all the mean, per ligand, of replacing all of a centre's halides, methyls or hydrides with HF or water), ωB97M-V is off by a mean of 5 kJ/mol (11%), and passes the marks that were set beforehand.", "check_of_the_search": "Of 139 random reactions that were searched again, with 2.5 times the effort and other random starts, 0 of 263 species and 2 of 32 saddles came out over 4 kJ/mol lower. The largest fall in a barrier was 41 kJ/mol (13%). The reaction enthalpies moved by a mean of 0.1 kJ/mol (0.04%). That leaves out 1 whose repeat hadn't ended.", "products_less_reactants": {"enthalpy_at_298_K_kJ_per_mol": {"ωB97M-V": -42.4, "PBE0-D3(BJ)": -47.9, "r²SCAN-D4": -47.1, "ωB97M(2)": -43.4}, "agreement": "The 4 values agree on its sign. They span 5 kJ/mol, or 13% of ωB97M-V's.", "its_parts_kJ_per_mol": {"ωB97M-V electronic energy": -53.2, "spin–orbit shift": 0.1, "PBE0-D3(BJ) zero-point energy": 14.5, "heating to 298 K": -3.8}, "PBE0-D3(BJ)_entropy_at_298_K_J_per_mol_K": 28, "ωB97M-V_Gibbs_energy_at_1_bar_kJ_per_mol": {"298 K": -51, "500 K": -59, "700 K": -67}, "D3(BJ)_dispersion's_part_of_PBE0's_value_kJ_per_mol": 9.6}, "barrier": {"path": "One step, in the reactant's spin, in which one molecule of the co-reactant binds to the centre, and passes a hydrogen to the leaving ligand's donor atom. No other mechanism was searched, and one may be faster. Any complex of the two reactants isn't calculated here. Where a Lewis acid meets a base such as NH3 or H2O, the barrier from their complex can be higher by 100 kJ/mol or more.", "search": "It's the lowest found in 48 tries with the learned potential OrbMol-v2, refined in PBE0-D3(BJ). Only the potential's own saddle, which lies close by, was followed downhill to both sides.", "check_against_measurements": "This kind of step is unchecked, as the check had no such case. A check on 9 measured activation energies (of β-hydride elimination from alkyls of B, Al and Ga, and of the decay of SiH4, Si2H6 and GeH4) missed its marks, as only 5 gave a saddle in PBE0. With ωB97M-V added for such saddles, 9 of the same cases give one, and ωB97M-V is off by a mean of 10 kJ/mol (6.3%), and most on Si2H6, whose saddle lies under its products. Its changes between like molecules are 83% off, and too few are clear for a verdict.", "from_the_separate_reactants_to_the_saddle_without_tunnelling": {"enthalpy_at_298_K_kJ_per_mol": {"ωB97M-V": 7.7, "PBE0-D3(BJ)": -8.8, "r²SCAN-D4": -9.9, "ωB97M(2)": 4.8}, "agreement": "The 4 values disagree on its sign. They span 18 kJ/mol, or 229% of ωB97M-V's.", "its_parts_kJ_per_mol": {"ωB97M-V electronic energy": 7.8, "spin–orbit shift": 0.1, "PBE0-D3(BJ) zero-point energy": 3.4, "heating to 298 K": -3.6}, "PBE0-D3(BJ)_entropy_at_298_K_J_per_mol_K": -162, "ωB97M-V_Gibbs_energy_at_1_bar_kJ_per_mol": {"298 K": 56, "500 K": 90, "700 K": 124}, "D3(BJ)_dispersion's_part_of_PBE0's_value_kJ_per_mol": -18.6}, "saddle_in_PBE0-D3(BJ)": {"imaginary_wavenumber_cm⁻¹": 347, "breaking": [{"bond": "S–H", "length_Å": 1.488, "order": 0.67}, {"bond": "Hf–N", "length_Å": 2.131, "order": 0.67}], "forming": [{"bond": "N–H", "length_Å": 1.57, "order": 0.24}, {"bond": "Hf–S", "length_Å": 3.124, "order": 0.17}], "moving_hydrogen's_intrinsic_charge_e": 0.16, "centre's_intrinsic_charge_e": 1.35, "atoms_Å": "Hf 0.000 0.000 0.000; C 1.793 0.364 -3.552; C 0.449 -0.104 -3.012; N -0.064 0.681 -1.910; C -0.486 2.007 -2.290; H 1.735 1.382 -3.940; H 2.553 0.350 -2.768; H 2.127 -0.282 -4.367; H 0.539 -1.148 -2.685; H -0.287 -0.116 -3.831; H -0.958 2.517 -1.446; H 0.344 2.643 -2.620; H -1.226 1.969 -3.102; C -3.070 0.355 2.538; C -1.550 0.355 2.590; N -0.905 1.047 1.492; C -1.045 2.481 1.570; H -3.415 -0.127 1.622; H -3.474 1.369 2.564; H -3.486 -0.188 3.390; H -1.217 0.796 3.542; H -1.207 -0.685 2.609; H -2.083 2.816 1.457; H -0.453 2.966 0.792; H -0.681 2.863 2.535; C -3.424 -2.067 -0.870; C -1.949 -2.101 -1.247; N -1.047 -1.739 -0.174; C -0.960 -2.756 0.847; H -3.718 -1.058 -0.575; H -3.647 -2.742 -0.042; H -4.043 -2.369 -1.718; H -1.697 -3.109 -1.614; H -1.788 -1.414 -2.081; H -0.172 -2.518 1.567; H -0.711 -3.735 0.414; H -1.890 -2.879 1.419; C 3.653 -0.677 2.417; C 2.189 -0.909 2.073; N 1.868 -0.787 0.658; C 2.558 -1.750 -0.174; H 3.795 -0.717 3.499; H 3.989 0.299 2.063; H 4.298 -1.438 1.975; H 1.576 -0.185 2.619; H 1.893 -1.905 2.439; H 2.395 -2.777 0.179; H 3.640 -1.577 -0.215; H 2.190 -1.700 -1.202; S 2.264 2.152 0.078; H 2.303 0.687 0.334; H 2.271 2.429 1.391"}}, "rates": {"method": "Transition-state theory for this one path, with no tunnelling or recrossing, for a free precursor molecule in 100 Pa of the co-reactant. It's capped where the step or its reverse would outrun the collisions of hard spheres 5 Å across. Where the two bind by over about 90 kJ/mol, most of the precursor can be held as their complex, and reacts more slowly than this. It's the forward rate alone, in the high-pressure limit, so a small molecule at a reactor's pressure can be far slower, and a surface far faster. The rates aren't checked against measurements, and an error of 10 kJ/mol changes one 8-fold at 300 °C. The methods share their entropies, whose error can be tenfold too, and isn't in the spread.", "200 °C": {"log10_of_the_rate_per_s": {"ωB97M-V": 0.5, "PBE0-D3(BJ)": 2.4, "r²SCAN-D4": 2.5, "ωB97M(2)": 0.9}, "spread_across_methods_in_powers_of_ten": 1.9, "in_ωB97M-V": {"set_by": "the saddle", "ΔH_kJ_per_mol": 8, "log10_of_the_prefactor_of_exp(−ΔH/RT)_per_s": 1.5}}, "300 °C": {"log10_of_the_rate_per_s": {"ωB97M-V": 0.7, "PBE0-D3(BJ)": 2.2, "r²SCAN-D4": 2.3, "ωB97M(2)": 1.0}, "spread_across_methods_in_powers_of_ten": 1.6, "in_ωB97M-V": {"set_by": "the saddle", "ΔH_kJ_per_mol": 9, "log10_of_the_prefactor_of_exp(−ΔH/RT)_per_s": 1.6}}, "400 °C": {"log10_of_the_rate_per_s": {"ωB97M-V": 0.9, "PBE0-D3(BJ)": 2.2, "r²SCAN-D4": 2.2, "ωB97M(2)": 1.1}, "spread_across_methods_in_powers_of_ten": 1.4, "in_ωB97M-V": {"set_by": "the saddle", "ΔH_kJ_per_mol": 10, "log10_of_the_prefactor_of_exp(−ΔH/RT)_per_s": 1.6}}}, "species": [{"species": "Hf(NEtMe)4", "name": "tetrakis(ethylmethylamido)hafnium (TEMAH)", "formula": "C12H32HfN4", "spin": "singlet", "starts_relaxed": {"by the learned potential": 84, "by DFT, until clearly higher": 2}, "in_PBE0-D3(BJ)": {"bonds_to_the_centre": [{"ligand": "NEtMe", "count": 3, "distances_Å": {"Hf–N": 2.048}, "bond_order": 0.94, "relaxed_force_constant_N_per_m": 288, "ligand's_intrinsic_charge_e": -0.34}, {"ligand": "NEtMe", "count": 1, "distances_Å": {"Hf–N": 2.036}, "bond_order": 0.96, "relaxed_force_constant_N_per_m": 293, "ligand's_intrinsic_charge_e": -0.33}], "angles_degrees": {"N–Hf–N": [107, 108, 109, 110, 114]}, "centre's_charge_e": {"intrinsic": 1.36, "Bader": 2.45}, "dipole_moment_D": 0.15, "highest_filled_level_eV": -5.69, "orbital_gap_eV": 5.45, "zero_point_energy_kJ_per_mol": 1152.6, "entropy_at_298_K_J_per_mol_K": 720, "strongest_harmonic_infrared_bands_[cm⁻¹,km/mol]": [[1069, 111], [1181, 118], [2941, 194], [2952, 159], [2961, 570]], "atoms_Å": "Hf 0.000 0.000 0.000; C 0.936 -0.985 -2.979; C 0.595 0.491 -3.031; N 0.204 1.038 -1.754; C -0.120 2.440 -1.871; H 1.747 -1.184 -2.273; H 0.074 -1.584 -2.675; H 1.261 -1.336 -3.959; H -0.208 0.647 -3.771; H 1.464 1.048 -3.420; H -0.424 2.857 -0.909; H 0.737 3.026 -2.235; H -0.948 2.609 -2.575; C -3.308 1.913 1.786; C -2.203 0.905 2.073; N -0.964 1.160 1.375; C -0.288 2.355 1.823; H -3.524 1.955 0.716; H -3.032 2.917 2.111; H -4.225 1.638 2.311; H -2.020 0.881 3.160; H -2.551 -0.096 1.803; H -0.824 3.278 1.563; H 0.707 2.429 1.370; H -0.144 2.356 2.914; C -2.868 -0.695 -1.367; C -2.246 -1.984 -0.866; N -0.989 -1.787 -0.183; C -0.435 -3.050 0.243; H -2.217 -0.190 -2.085; H -3.065 -0.002 -0.545; H -3.820 -0.896 -1.861; H -2.958 -2.492 -0.195; H -2.108 -2.670 -1.720; H 0.524 -2.912 0.745; H -0.263 -3.726 -0.609; H -1.106 -3.575 0.939; C 2.524 -0.011 3.127; C 1.921 -0.920 2.064; N 1.866 -0.354 0.732; C 3.159 -0.130 0.140; H 2.496 -0.496 4.105; H 1.967 0.924 3.191; H 3.566 0.227 2.907; H 0.900 -1.179 2.379; H 2.476 -1.872 2.046; H 3.752 -1.057 0.100; H 3.757 0.612 0.684; H 3.047 0.239 -0.881"}}, {"species": "H2S", "name": "hydrogen sulfide", "formula": "H2S", "smiles": "S", "spin": "singlet"}, {"species": "Hf(NEtMe)3(SH)", "name": "tris(ethylmethylamido)(sulfanyl)hafnium", "formula": "C9H25HfN3S", "spin": "singlet", "starts_relaxed": {"by the learned potential": 48, "by DFT, until clearly higher": 2}, "in_PBE0-D3(BJ)": {"bonds_to_the_centre": [{"ligand": "NEtMe", "count": 1, "distances_Å": {"Hf–N": 2.011}, "bond_order": 1.05, "relaxed_force_constant_N_per_m": 322, "ligand's_intrinsic_charge_e": -0.26}, {"ligand": "NEtMe", "count": 2, "distances_Å": {"Hf–N": 2.028}, "bond_order": 1.0, "relaxed_force_constant_N_per_m": 310, "ligand's_intrinsic_charge_e": -0.29}, {"ligand": "SH", "count": 1, "distances_Å": {"Hf–S": 2.498}, "bond_order": 0.87, "relaxed_force_constant_N_per_m": 157, "ligand's_intrinsic_charge_e": -0.42}], "angles_degrees": {"N–Hf–N": [105, 109, 110], "N–Hf–S": [108, 112, 113]}, "centre's_charge_e": {"intrinsic": 1.26, "Bader": 2.38}, "dipole_moment_D": 2.71, "highest_filled_level_eV": -6.11, "orbital_gap_eV": 5.81, "zero_point_energy_kJ_per_mol": 889.2, "entropy_at_298_K_J_per_mol_K": 645, "strongest_harmonic_infrared_bands_[cm⁻¹,km/mol]": [[1055, 116], [1274, 101], [2957, 244], [2972, 374], [2980, 115]], "atoms_Å": "Hf 0.000 0.000 0.000; C -2.664 0.620 2.331; C -3.099 0.099 0.980; N -2.007 -0.117 0.064; C -2.472 -0.604 -1.220; H -3.532 0.743 2.981; H -1.967 -0.065 2.814; H -2.170 1.588 2.238; H -3.818 0.803 0.532; H -3.653 -0.844 1.113; H -3.133 0.119 -1.716; H -1.634 -0.785 -1.908; H -3.018 -1.553 -1.125; C 2.913 -1.022 -0.615; C 2.023 -2.245 -0.505; N 0.641 -1.908 -0.250; C -0.177 -3.091 -0.145; H 2.860 -0.405 0.289; H 3.956 -1.314 -0.743; H 2.640 -0.407 -1.477; H 2.100 -2.835 -1.431; H 2.400 -2.898 0.298; H 0.163 -3.741 0.674; H -1.218 -2.830 0.052; H -0.146 -3.690 -1.067; C 1.145 -1.352 3.026; C 1.165 0.161 2.994; N 0.660 0.729 1.768; C 0.609 2.175 1.849; H 0.134 -1.735 2.868; H 1.785 -1.779 2.253; H 1.496 -1.711 3.995; H 0.567 0.544 3.835; H 2.192 0.517 3.178; H -0.027 2.509 2.681; H 0.210 2.612 0.927; H 1.607 2.610 1.996; S 0.612 1.494 -1.906; H -0.646 1.953 -2.035"}}, {"species": "HNEtMe", "name": "ethylmethylamine", "formula": "C3H9N", "smiles": "CCNC", "spin": "singlet"}], "run_times": ["search over shapes, conformers and spins, with the learned potential OrbMol-v2, 4 runs (3 to 49 atoms): 16 to 812 s each on 4 vCPUs (AMD EPYC, Intel Xeon).", "PBE0-D3(BJ) relaxations and vibrations, in the DFT code (49 atoms): 714 s on 32 vCPUs (AMD EPYC).", "single points in four functionals, with PBE0's charges and bond orders, in the DFT code, 2 runs (49 to 52 atoms): 196 to 391 s each on 32 vCPUs (AMD EPYC).", "PBE0-D3(BJ) relaxations and vibrations, in the DFT code, 2 runs (3 to 13 atoms): 8 to 25 s each on 4 vCPUs (AMD EPYC).", "single points in four functionals, with PBE0's charges and bond orders, in the DFT code, 2 runs (3 to 13 atoms): 10 to 39 s each on 4 vCPUs (AMD EPYC).", "PBE0-D3(BJ) relaxations and vibrations, in the DFT code (39 atoms): 901 s on 16 vCPUs (AMD EPYC).", "single points in four functionals, with PBE0's charges and bond orders, in the DFT code (39 atoms): 346 s on 16 vCPUs (AMD EPYC).", "PBE0 single points without and with spin–orbit coupling, in the DFT code, 3 runs (39 to 52 atoms): 24 to 70 s each on 16 vCPUs (AMD EPYC).", "PBE0 single points without and with spin–orbit coupling, in the DFT code, 2 runs (3 to 13 atoms): 3 to 6 s each on 4 vCPUs (AMD EPYC).", "search for the saddle point, with the learned potential OrbMol-v2 (52 atoms): 4,680 s on 4 vCPUs (AMD EPYC).", "PBE0-D3(BJ) saddle search and vibrations, in the DFT code (52 atoms): 725 s on 32 vCPUs (AMD EPYC)."]}